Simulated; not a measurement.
{"formula": "LiNb3O8", "space_group": "P2_1/c", "property": "relaxed structure and ground state", "method": {"name": "RPBE", "program": "dft", "in_general": "The crystal is relaxed with density functional theory in a plane-wave PAW code, using RPBE, a GGA functional, with spin. DFT starts from a learned potential's guess (PET-MAD or PET-OMat) where that lies near the starting structure, and from the starting structure too where the guess goes far. A few collinear magnetic orders are tried wherever a moment survives, and the relaxation keeps the starting symmetry unless such an order lowers it. All this is at 0 K, for perfectly ordered crystals, without zero-point energy, spin–orbit coupling, a Hubbard U or long-range dispersion forces."}, "values": {"volume_Å3_per_atom": 12.33, "density_g_per_cm3": 4.64, "formation_energy_eV_per_atom": -2.477, "band_gap_eV": 3.23, "least_direct_gap_eV": 3.27, "magnetic_order": "none"}, "structure": {"cell": {"a": 7.694, "b": 5.104, "c": 15.717, "beta": 106.46}, "sites": [["Li", "4e", 0.2202, 0.2401, 0.0718], ["Nb", "4e", 0.0186, 0.7334, 0.1661], ["Nb", "4e", 0.2537, 0.737, 0.4253], ["Nb", "4e", 0.4935, 0.2242, 0.3316], ["O", "4e", -0.0078, 0.0506, 0.0992], ["O", "4e", 0.079, 0.5882, 0.7804], ["O", "4e", 0.1456, 0.0555, 0.447], ["O", "4e", 0.233, 0.6017, 0.1542], ["O", "4e", 0.2904, 0.0848, 0.8463], ["O", "4e", 0.3482, 0.6074, 0.5371], ["O", "4e", 0.4185, 0.0631, 0.2217], ["O", "4e", 0.4574, 0.5791, 0.8986]], "relaxed_in": "RPBE", "starting_structure": "a measured one from the Crystallography Open Database", "before_relaxation": {"space_group": "P2_1/c", "cell": {"a": 7.457, "b": 5.033, "c": 15.262, "beta": 107.34}, "sites": [["Li", "4e", 0.2403, 0.2327, 0.0799], ["Nb", "4e", 0.0167, 0.7424, 0.1646], ["Nb", "4e", 0.2508, 0.7451, 0.4249], ["Nb", "4e", 0.4917, 0.2304, 0.3315], ["O", "4e", 0.0005, 0.0598, 0.0989], ["O", "4e", 0.0852, 0.5886, 0.7843], ["O", "4e", 0.1472, 0.0613, 0.4515], ["O", "4e", 0.2354, 0.6, 0.1558], ["O", "4e", 0.2775, 0.0855, 0.8449], ["O", "4e", 0.3551, 0.6077, 0.5389], ["O", "4e", 0.4154, 0.0674, 0.2183], ["O", "4e", 0.4625, 0.5796, 0.8994]]}}, "measured": ["Measured at an unlisted temperature: a = 7.457 Å, b = 5.033 Å, c = 15.262 Å and β = 107.34° (Acta Chemica Scandinavica, 1971; COD 9015591). The relaxed volume is 8.3% larger. In the measured cell, the relaxed fractional coordinates put every atom within 0.17 Å of its measured place."], "notes_on_the_results": {"notes": ["Relaxed LiNb₃O₈: space group P2_1/c, 48 atoms in the primitive cell, 12.33 Å³ per atom, 4.64 g/cm³", "Neighbours: Li has 6 O (4 at 2.15 to 2.24 and 2 at 2.56 to 2.58 Å) [LiO₆ octahedron, uneven bonds, angles 71 to 112°]. Nb1 and Nb2 have 6 O (5 at 1.83 to 2.13 and 1 at 2.46 to 2.51 Å) [NbO₆ octahedron, uneven bonds, angles 72 to 106°]. Nb3 has 6 O at 1.85 to 2.25 Å [NbO₆ octahedron, uneven bonds, angles 76 to 107°]. O1 and O3 have 2 Nb at 1.90 to 2.08 Å and 1 Li at 2.15 Å. O2 and O5 have 3 Nb (2 at 1.91 to 2.13 and 1 at 2.46 to 2.51 Å, the nearest two 136° apart). O4 and O6 have 2 Nb (1 at 1.83 to 1.84 and 1 at 2.15 to 2.25 Å) and 1 Li at 2.17 to 2.24 Å. O7 has 2 Nb at 1.85 and 2.12 Å (133° apart) and 1 Li at 2.58 Å. O8 has 2 Nb at 1.94 and 1.97 Å (138° apart) and 1 Li at 2.56 Å. The shortest Nb–Nb distance is 3.34 Å and Li–Nb 3.37 Å.", "Formation energy: −2.477 eV per atom, from bcc Li (space group Im-3m), bcc Nb (space group Im-3m) and O₂ molecules.", "Magnetism: no moments survive from a start with parallel spins.", "Band gap (RPBE): 3.23 eV, indirect, from the zone-boundary point k = (0.5, 0, 0) to a point near k = (0, 0.28, 0). The least direct gap is 3.27 eV, at Γ. Here k is in the reciprocal axes of the conventional cell."]}, "run_times": {"this_calculation": ["The learned potential PET-MAD, first guess at the structure, which DFT may not use (48 atoms): 13 s on 4 vCPUs (Intel Xeon).", "RPBE single point, 2 runs (48 atoms): 13 s (18 k-points, spin-polarised) and 28 s (72 k-points) on 16 vCPUs (AMD EPYC).", "RPBE relaxation (48 atoms, 18 k-points, 12 steps): 26 s on 16 vCPUs (AMD EPYC).", "RPBE single point with band energies, 3 runs (48 atoms, 18 k-points): from 12 s (bands at 46 k-points) to 42 s (bands at 41 k-points) on 16 vCPUs (AMD EPYC), summing to 71 s.", "Together these used 38 vCPU-minutes."]}}